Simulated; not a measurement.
{"material": "amorphous Co₆₄Fe₁₉B₁₇", "nominal_atomic_percent": {"B": 17.0, "Co": 64.0, "Fe": 19.0}, "how_its_cells_were_made": "The learned potential PET-OMat-S 1.0 cooled 4 melts of about 100 atoms (starting temperature 2600 to 2900 K) at 72 to 78 K/ps, with its pressure corrected to DFT's, to 45% of their starting temperature, and then to 300 K in a few ps. VASP, in r²SCAN at one k-point, with collinear spin from a ferromagnetic start, then relaxed each glass's atoms and volume at 0 K. So fast a quench leaves more disorder than a real glass has, and the composition may really crystallise or unmix.", "cell": "Number 1 of 4. One cell's values scatter about the glass's.", "atoms_in_the_cell": {"B": 17, "Co": 63, "Fe": 19}, "structure": {"method": "A learned potential's quench, relaxed in r²SCAN by VASP.", "cubic_cell_side_angstrom": 10.018, "positions_angstrom": {"B": [[1.53, 9.57, 9.48], [8.11, 7.29, 5.69], [3.36, 4.52, 9.07], [4.01, 9.27, 2.5], [9.79, 2.63, 7.68], [3.68, 9.82, 7.1], [7.35, 8.82, 5.82], [1.13, 6.14, 1.36], [7.14, 9.61, 2.12], [5.07, 7.38, 8.44], [4.11, 0.85, 9.66], [8.64, 4.61, 0.99], [5.85, 3.24, 3.48], [4.78, 3.8, 9.83], [3.58, 5.15, 3.0], [4.86, 3.5, 6.42], [8.07, 7.86, 9.1]], "Co": [[8.93, 0.55, 2.27], [3.29, 6.49, 8.49], [3.96, 7.88, 6.56], [6.13, 1.83, 7.18], [2.97, 4.41, 7.02], [6.06, 7.87, 2.42], [9.72, 8.86, 9.06], [4.84, 3.8, 1.86], [3.97, 7.61, 3.7], [4.08, 2.72, 8.25], [8.06, 3.04, 6.53], [2.06, 9.79, 3.25], [6.76, 7.65, 7.4], [8.02, 8.8, 3.92], [9.47, 6.82, 7.66], [1.78, 6.4, 6.59], [5.83, 1.85, 4.9], [10.0, 0.69, 7.36], [7.98, 2.17, 3.87], [1.68, 8.5, 7.65], [0.02, 0.26, 4.27], [7.96, 0.7, 5.65], [1.75, 5.89, 3.34], [2.84, 0.05, 0.93], [1.56, 4.2, 4.92], [8.36, 8.14, 1.4], [7.82, 5.49, 6.6], [5.15, 5.72, 9.87], [1.71, 7.56, 9.95], [1.71, 2.45, 6.71], [2.95, 5.37, 0.96], [7.46, 4.15, 2.7], [6.26, 8.06, 9.87], [1.22, 1.62, 1.77], [3.81, 1.69, 6.13], [4.19, 7.53, 1.01], [4.03, 3.54, 4.39], [9.91, 2.26, 5.41], [0.12, 1.28, 9.67], [5.69, 0.01, 8.61], [2.22, 7.81, 2.12], [9.87, 6.41, 5.07], [7.15, 6.11, 1.33], [5.63, 9.73, 6.26], [0.64, 4.17, 0.89], [6.28, 4.39, 5.2], [3.15, 2.53, 0.49], [2.52, 0.85, 8.41], [6.83, 3.94, 0.36], [5.48, 5.64, 3.22], [9.66, 8.67, 6.08], [5.97, 7.37, 5.07], [0.55, 9.32, 1.26], [5.31, 9.88, 1.11], [9.49, 5.69, 2.47], [2.06, 1.92, 4.24], [8.02, 1.96, 8.7], [7.34, 5.94, 8.93], [8.66, 2.53, 1.09], [6.35, 3.92, 8.06], [3.75, 8.83, 9.02], [1.29, 5.46, 8.88], [2.41, 3.54, 2.55]], "Fe": [[4.07, 1.54, 2.79], [7.7, 6.45, 3.72], [8.99, 4.19, 8.91], [0.05, 3.13, 3.08], [3.72, 5.77, 5.13], [5.22, 5.7, 7.08], [9.47, 6.48, 0.1], [0.04, 7.94, 3.14], [5.9, 9.84, 3.75], [5.8, 1.98, 9.81], [0.22, 4.53, 6.84], [6.56, 1.75, 2.05], [1.79, 0.17, 5.96], [8.86, 4.39, 4.68], [3.82, 9.75, 4.78], [1.85, 7.94, 4.89], [7.84, 9.71, 7.76], [1.48, 3.15, 8.91], [7.78, 0.15, 0.18]]}}, "density": {"method": "The volume that VASP's r²SCAN gave after the learned potential's quench.", "known_error": "Against 31 measured amorphous metals it was 3% high on average, and its root-mean-square error in a change was 9%.", "g_per_cm3": 8.19}}